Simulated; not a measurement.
{"formula": "Tl2CuCl2F2", "space_group": "Cmce", "property": "orbital make-up of the electronic states", "method": {"name": "r²SCAN+U+rVV10 (U = 3 eV on Cu), with Löwdin's projections of the states", "program": "our DFT code", "known_error": "In our tests on eleven compounds of Cr to Ni, VASP's U, which acts on other orbitals than our DFT code's, gave the d states 1 to 9 points more of the valence edge, in one made the lowest empty state another band's, and moved the d states' centre up by up to 0.4 eV and the anion's p down by up to 0.6 in the five where those were compared, while another choice of orbitals often changes a share by 10 to 60% of itself."}, "notes": ["Our DFT code projects the states on free atoms' orbitals, made orthogonal by Löwdin's method, and our own script averages over energy, so counts and shares are approximate.", "A shell's centre is the mean energy of the middle 80% of its filled states, over all its element's atoms, and its marks are the means around their 10% and 90% points. Its count includes its share of the bonds, so a formally empty shell has one too.", "What a shell has below the lowest energy that is counted, as in the 2s bands of N, O and F, is left out, so its count can be short.", "Energies are from the valence-band top, and states are counted down to −12 eV, or −17 for Tl 6s. A shell may have gaps between its marks, so its centre is a mean and needn't be a level. Weight in a distant band can pull a mark far out, and the centre too.", "The U lowers the filled states of the shell that it acts on and raises the empty ones, so these figures depend on its size.", "The shares of the highest filled and the lowest empty state are means over any states that are degenerate with them. Those within 0.3 eV can differ, since a flatter band nearby can outweigh that state.", "The rest of the states lies in shells that aren't named, such as most elements' outer s, or in no orbital, as between the atoms. Most metals' empty p shells aren't projected on, so their neighbours' counts and shares take in part of that weight.", "These states are calculated without spin–orbit coupling, which would split Tl 6p.", "The remaining notes are on the crystal's structure and ground state.", "In our tests on five chlorides and bromides, the gap in r²SCAN with a U was up to 1.5 eV too narrow. We have tested no fluoride, whose gap may be several eV too narrow.", "r²SCAN+U+rVV10 can choose the wrong magnetic order, or give one to a crystal that really has none.", "Where Cu is beyond divalent, the gap and the moments can be false: r²SCAN with a U gave both to LaCuO₃, whose films are paramagnetic metals (Wang et al., arXiv:2504.07369, 2025)."], "caution": "The crystal's structure or ground state is in some doubt; see the notes after the results.", "structure": {"cell": {"a": 14.795, "b": 6.323, "c": 6.323}, "sites": [["Tl", "8d", 0.3753, 0, 0], ["Cu", "4a", 0, 0, 0], ["Cl", "8d", 0.1566, 0, 0], ["F", "8f", 0, 0.212, 0.212]], "relaxed_in": "r²SCAN+U+rVV10 (U = 3 eV on Cu)", "starting_structure": "a calculated one, made by putting other elements into a structure from the Materials Project or the Crystallography Open Database and relaxing it with the learned potential PET-OMat"}, "values": {"filled_shells": {"Tl 6s": {"electrons_per_atom": 1.9, "centre_eV": -2.84, "lower_mark_eV": -5.5, "upper_mark_eV": -0.5}, "Tl 6p": {"electrons_per_atom": 0.6, "centre_eV": -3.09, "lower_mark_eV": -5.1, "upper_mark_eV": -1.4}, "Cu 3d": {"electrons_per_atom": 9.2, "centre_eV": -4.0, "lower_mark_eV": -5.8, "upper_mark_eV": -2.2}, "Cl 3p": {"electrons_per_atom": 5.4, "centre_eV": -2.32, "lower_mark_eV": -4.6, "upper_mark_eV": -0.8}, "F 2p": {"electrons_per_atom": 5.7, "centre_eV": -3.66, "lower_mark_eV": -5.6, "upper_mark_eV": -2.0}}, "shares_within_0.3_eV_of_the_valence_band_top_percent": {"Cl 3p": 49, "Tl 6s": 43, "F 2p": 4, "Cu 3d": 2, "Tl 6p": 1, "the rest": 1}, "shares_within_0.3_eV_of_the_conduction_band_bottom_percent": {"Cu 3d": 65, "Cl 3p": 16, "F 2p": 12, "Tl 6p": 2, "Tl 6s": 1, "the rest": 3}, "shares_of_the_highest_filled_state_percent": {"Cl 3p": 50, "Tl 6s": 44, "F 2p": 3, "Cu 3d": 2, "the rest": 1}, "shares_of_the_lowest_empty_state_percent": {"Cu 3d": 64, "Cl 3p": 18, "F 2p": 11, "Tl 6p": 3, "Tl 6s": 1, "the rest": 3}}, "ground_state": {"method": "r²SCAN+U+rVV10", "program": "our DFT code", "energy_above_hull_meV_per_atom": 5, "magnetic_order": "antiferromagnetic"}, "notes_on_the_results": {"notes": ["The remaining notes are on the crystal's structure and ground state.", "The electrons with a U may settle in several states, and this is the lowest that a search found in this cell."]}, "run_times": {"this_property": ["Our DFT code, r²SCAN+U+rVV10 single point with density of states (28 atoms, 48 k-points, 324-point k-mesh for the density of states, spin-polarised): 4.0 min on 16 vCPUs (Intel Xeon)."]}}